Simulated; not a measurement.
{"formula": "InAl3As4", "space_group": "P-43m", "property": "a dopant's or impurity's charge states, levels and formation energy", "of": {"defect": "interstitial Pt"}, "series": ["Guests between the atoms in InAl3As4 (P-43m)", "Pt between the atoms in different crystals"], "results": {"r²SCAN": {"method": {"name": "r²SCAN supercell at one k-point, searched from several starting structures in PBEsol, corrected for its size, and set against HSE06's band edges, with the energies of the states that are stable or nearly so from a larger supercell of 96 atoms", "program": "VASP 6.6.1 for the supercells and the alignment of the band edges, and our DFT code for the host's permittivities, gap in HSE06 and competing phases, with our own scripts for the search, the relaxations and the size correction", "known_error": "As it's run here, against 10 measured levels of interstitials (all in Si or Ge), this method was 0.08 eV off on average, or 7% of the gap (18% at worst), where guessing mid-gap is 27% off. Any that it didn't find in the gap (2) count as at its edge. That passed our mark. As it's run here, against 33 measured levels of 4d and 5d metals on a site (21 in Si or Ge), this method was 0.18 eV off on average, or 14% of the gap (35% at worst), and mostly too high, where guessing mid-gap is 26% off. Any that it didn't find in the gap (5) count as at its edge. That passed our mark. The tests of the method as it's run here weren't blind: the calculation, and our rules for which values count, were refined after results on those cases had been seen, though nothing was fitted to them. Formation energies were checked only for 8 interstitial 3d metals in Si, and were 0.43 eV (16%) from measured ones on average, and mostly too low.", "formation_energies": "They are VASP's, all shifted by under 0.01 eV, which is our DFT code's difference from it on single points at a charge of 0, each with its own elements. That is because VASP's PAW files here are lighter."}, "values": {"host_band_gap_in_HSE06_eV": 2.15, "stable_charges": [2, 1, 0, -1], "transition_levels": [{"charges": "+2/+1", "above_valence_band_eV": 0.02, "below_conduction_band_eV": 2.13}, {"charges": "+1/0", "above_valence_band_eV": 0.46, "below_conduction_band_eV": 1.69}, {"charges": "0/-1", "above_valence_band_eV": 2.04, "below_conduction_band_eV": 0.11}], "formation_energy_with_fermi_level_at_valence_band_top_eV": {"+3": 2.85, "+2": 2.06, "+1": 2.08, "0": 2.54, "-1": 4.58, "-2": 6.75}, "formation_energy_with_fermi_level_in_mid_gap_eV": 2.54, "growth_for_these_energies": {"favours_the_defect": "most", "chemical_potentials_from_elements_at_0_K_eV": {"Pt": -1.24}, "in_equilibrium_with": ["the phases into which the crystal would decompose, in its place", "solid PtAs₂ from the Materials Project", "solid AlAs from the Materials Project", "solid PtAl from the Materials Project"]}, "unpaired_electrons": {"+2": 0, "+1": 1, "0": 0, "-1": 1}}, "bader_charges": {"method": "Bader's partition of r²SCAN's density in our DFT code, on VASP's structures and spins, in units of e. They are usually much smaller than formal charges.", "by_the_cell's_charge": {"+2": {"guest": -1.17, "nearest_neighbours": [{"element": "Al", "count": 2, "mean_charge": 2.1, "in_the_perfect_crystal": 2.09}, {"element": "As", "count": 3, "mean_charge": -1.16, "in_the_perfect_crystal": -1.78}]}, "+1": {"guest": -1.26, "nearest_neighbours": [{"element": "Al", "count": 3, "mean_charge": 2.1, "in_the_perfect_crystal": 2.09}, {"element": "As", "count": 3, "mean_charge": -1.28, "in_the_perfect_crystal": -1.78}]}, "0": {"guest": -1.38, "nearest_neighbours": [{"element": "Al", "count": 3, "mean_charge": 2.11, "in_the_perfect_crystal": 2.09}, {"element": "As", "count": 3, "mean_charge": -1.42, "in_the_perfect_crystal": -1.78}]}, "−1": {"guest": -1.6, "nearest_neighbours": [{"element": "In", "count": 1, "mean_charge": 0.87, "in_the_perfect_crystal": 0.83}, {"element": "Al", "count": 3, "mean_charge": 2.11, "in_the_perfect_crystal": 2.09}, {"element": "As", "count": 3, "mean_charge": -1.46, "in_the_perfect_crystal": -1.78}]}}}, "second_code": {"method": "Our DFT code repeated the stable states in r²SCAN as single points on VASP's structures and spins, with its own PAW files and its own energies of the elements. It then searched each for a lower electronic state, with the spin free and the atoms held. The structures, the band edges, any change in a larger supercell and any hydrogen-like estimate are taken from the first calculation, so those aren't checked.", "levels_above_valence_band": {"(+2/+1)": {"VASP_eV": 0.02, "dft_eV": 0.02, "difference_as_percent_of_the_gap": 0.0}, "(+1/0)": {"VASP_eV": 0.46, "dft_eV": 0.46, "difference_as_percent_of_the_gap": 0.1}, "(0/−1)": {"VASP_eV": 2.04, "dft_eV": 2.04, "difference_as_percent_of_the_gap": 0.4}}, "formation_energy_from_the_elements_in_mid_gap": {"VASP_eV": 1.3, "dft_eV": 1.3, "difference_as_percent": -0.2}, "search_by_charge": {"+2": "It found no state more than 0.05 eV lower.", "+1": "It found no state more than 0.05 eV lower.", "0": "It found no state more than 0.05 eV lower.", "−1": "It found no state more than 0.05 eV lower."}}, "g0w0": {"method": "Our DFT code ran G₀W₀ from r²SCAN, without spin–orbit coupling, on the host's own cell, with a k-mesh of 3×3×3, and on the defect's closed shells, with the supercell's 48 sites and one k-point. A closed shell's quasiparticle gives the level with the atoms held, and our own code corrects that for the cell's size, taking its charge as a point. VASP's energy of the relaxation that follows is added where an electron leaves, and subtracted where one arrives. A level that takes several electrons at once is the mean of its steps. These levels weren't converged in the cell's size or checked against measurements, and a d or f level can depend strongly on the functional from which G₀W₀ starts.", "host's_gap_eV": 2.34, "levels": {"(+2/+1)": {"r²SCAN's_level_as_percent_of_HSE06's_gap": 1, "G₀W₀'s_level_above_its_valence_band_eV": 0.09, "as_percent_of_its_gap": 4, "steps": [{"from_charge": 2, "to_charge": 1, "G₀W₀'s_level_with_the_atoms_held_eV": 0.27, "r²SCAN's_relaxation_energy_eV": 0.2, "change_in_a_larger_supercell_eV": 0.02}]}, "(+1/0)": {"r²SCAN's_level_as_percent_of_HSE06's_gap": 21, "G₀W₀'s_level_above_its_valence_band_eV": 0.49, "as_percent_of_its_gap": 21, "steps": [{"from_charge": 0, "to_charge": 1, "G₀W₀'s_level_with_the_atoms_held_eV": 0.1, "r²SCAN's_relaxation_energy_eV": 0.3, "change_in_a_larger_supercell_eV": 0.08}]}, "(0/−1)": {"r²SCAN's_level_as_percent_of_HSE06's_gap": 95, "G₀W₀'s_level_above_its_valence_band_eV": 2.21, "as_percent_of_its_gap": 95, "steps": [{"from_charge": 0, "to_charge": -1, "G₀W₀'s_level_with_the_atoms_held_eV": 2.59, "r²SCAN's_relaxation_energy_eV": 0.37, "change_in_a_larger_supercell_eV": -0.01}]}}}}, "HSE06": {"method": {"name": "HSE06 supercell at one k-point, with the atoms relaxed from where r²SCAN left them after a search in PBEsol, and corrected for its size, with r²SCAN's changes of energy in a larger supercell of 96 atoms", "program": "Our DFT code, after the semilocal runs in VASP 6.6.1, with our own scripts for the search, the relaxations and the size correction", "known_error": "As it's run here, against 9 measured levels of interstitials (all in Si or Ge), this method was 0.13 eV off on average, or 12% of the gap (28% at worst), where guessing mid-gap is 26% off. Any that it didn't find in the gap (2) count as at its edge. That missed our pass mark, since it lacked over a fifth of the levels. It gave no value for 1 more. As it's run here, against 33 measured levels of 4d and 5d metals on a site (21 in Si or Ge), this method was 0.12 eV off on average, or 10% of the gap (32% at worst), and mostly too high, where guessing mid-gap is 26% off. Any that it didn't find in the gap (6) count as at its edge. That passed our mark. The tests of the method as it's run here weren't blind: the calculation, and our rules for which values count, were refined after results on those cases had been seen, though nothing was fitted to them."}, "values": {"host_band_gap_eV": 2.15, "stable_charges": [1, 0, -1], "transition_levels": [{"charges": "+1/0", "above_valence_band_eV": 0.41, "below_conduction_band_eV": 1.74}, {"charges": "0/-1", "above_valence_band_eV": 2.11, "below_conduction_band_eV": 0.04}], "capture_of_a_carrier": {"charge_before": 1, "captures": "electron", "zero_phonon_line_eV": 1.74, "relaxation_energy_eV": 0.42, "mean_phonon_energy_meV": 23, "huang_rhys_factor": 18.4, "classical_barrier_to_nonradiative_capture_eV": 1.04, "emission_peak_if_radiative_eV": 1.32, "emission_width_at_300_K_eV": 0.36}}}, "DD-RSH-CAM": {"method": {"name": "DD-RSH-CAM supercell at one k-point, with the atoms relaxed from where r²SCAN left them after a search in PBEsol, and corrected for its size, with r²SCAN's changes of energy in a larger supercell of 96 atoms", "program": "Our DFT code, after the semilocal runs in VASP 6.6.1, with our own scripts for the search, the relaxations and the size correction", "known_error": "As it's run here, against 9 measured levels of interstitials (all in Si or Ge), this method was 0.23 eV off on average, or 20% of the gap (54% at worst), and mostly too high, where guessing mid-gap is 26% off. Any that it didn't find in the gap (2) count as at its edge. That missed our pass mark, since it lacked over a fifth of the levels. It gave no value for 1 more. As it's run here, against 31 measured levels of 4d and 5d metals on a site (21 in Si or Ge), this method was 0.17 eV off on average, or 13% of the gap (32% at worst), and mostly too high, where guessing mid-gap is 25% off. Any that it didn't find in the gap (6) count as at its edge. That passed our mark. It gave no value for 2 more. The tests of the method as it's run here weren't blind: the calculation, and our rules for which values count, were refined after results on those cases had been seen, though nothing was fitted to them."}, "values": {"host_band_gap_eV": 2.26, "stable_charges": [1, 0, -1], "transition_levels": [{"charges": "+1/0", "above_valence_band_eV": 0.42, "below_conduction_band_eV": 1.84}, {"charges": "0/-1", "above_valence_band_eV": 2.18, "below_conduction_band_eV": 0.07}], "capture_of_a_carrier": {"charge_before": 1, "captures": "electron", "zero_phonon_line_eV": 1.84, "relaxation_energy_eV": 0.42, "mean_phonon_energy_meV": 23, "huang_rhys_factor": 18.5, "classical_barrier_to_nonradiative_capture_eV": 1.2, "emission_peak_if_radiative_eV": 1.42, "emission_width_at_300_K_eV": 0.36}}}}, "formation_energy_from_the_elements_in_mid_gap": {"about": "The guest comes from its element at 0 K, and any atom that it replaces returns to its own, so no compound limits their chemical potentials. The Fermi level is in the middle of HSE06's gap, and each method has its own lowest charge there. The elements have r²SCAN's structures and magnetic orders in each method, but for weak moments and moves worth under 0.05 eV, and any change that r²SCAN found in a larger supercell is added in each. Unless it's noted otherwise, the r²SCAN and rev-vdW-DF2 values are VASP's, shifted by our DFT code's difference from it on single points in r²SCAN. The HSE06 value comes from the same code and supercells as its levels, with no dispersion forces. The rev-vdW-DF2 value comes from single points in VASP on r²SCAN's structures and spins, at each charge within 0.5 eV of the lowest in r²SCAN. HSE06's and rev-vdW-DF2's formation energies haven't been checked against measurements. HSE06's value rests on elemental Pt, and a hybrid is poorly suited to a metal with partly filled d bands.", "r²SCAN": {"program": "VASP, shifted towards our DFT code", "charge": 0, "energy_eV": 1.3}, "HSE06": {"program": "our DFT code", "charge": 0, "energy_eV": 1.0, "by_charge_with_fermi_level_at_valence_band_top_eV": {"+1": 0.6, "0": 1.0, "−1": 3.12}}, "rev-vdW-DF2": {"program": "VASP, shifted towards our DFT code", "charge": 0, "energy_eV": 1.43}, "agreement": {"on_the_sign": "they agree", "spread_eV": 0.43, "spread_as_percent_of_the_mean_size": 35}}, "explaining_quantities": {"about": "These are for the first supercell, and the charges that came out stable, except those whose energy is only an estimate. Each functional relaxes from the last one's structure, and stops once it's predicted to gain under 8 meV more (16 in r²SCAN, after its first step), so distances may be a few hundredths of an Å off its own minimum, or still the last one's. One k-point can split bonds that should be equal, by as much as 6% for a soft centre in a narrow gap, and so a splitting of that size doesn't show a real distortion. A guest's move off its site may be false too. Orbitals are Kohn–Sham ones at the supercell's one k-point, which misses the band edges, and count from that functional's own valence-band top with no correction for the cell's charge, so they aren't transition levels. The nearest atoms needn't all be bonded.", "host_band_edges_on_r²SCAN's_structure_with_the_mean_potentials_aligned": {"r²SCAN": {"valence_band_top_eV": 0.0, "conduction_band_bottom_eV": 1.87}, "HSE06": {"valence_band_top_eV": -0.21, "conduction_band_bottom_eV": 1.94}}, "host_static_permittivity_in_r²SCAN_principal_values": [11.2, 11.2, 11.2], "r²SCAN": {"moments_and_shares": "within VASP's atomic spheres", "by_charge": {"+2": {"nearest_atoms_Å": {"As": [2.27, 2.59, 2.6], "Al": [2.45, 2.46]}, "largest_move_of_a_host_atom_Å": 0.59, "the_cell's_moment_μB": 0, "highest_filled_orbital": {"eV": -0.44, "percent_on_the_guest": 10}, "lowest_empty_orbital": {"eV": 0.31, "percent_on_the_guest": 29}}, "+1": {"nearest_atoms_Å": {"As": [2.35, 2.57, 2.58], "Al": [2.43, 2.45, 2.81]}, "largest_move_of_a_host_atom_Å": 0.41, "the_cell's_moment_μB": 1, "moment_on_the_guest_μB": 0.2, "highest_filled_orbital": {"eV": -0.01, "percent_on_the_guest": 28}, "lowest_empty_orbital": {"eV": 0.64, "percent_on_the_guest": 34}}, "0": {"no_atom_moved_in_this_functional": true, "nearest_atoms_Å": {"Al": [2.46, 2.47, 2.49], "As": [2.5, 2.51, 2.51]}, "largest_move_of_a_host_atom_Å": 0.23, "the_cell's_moment_μB": 0, "highest_filled_orbital": {"eV": 0.11, "percent_on_the_guest": 34}, "lowest_empty_orbital": {"eV": 2.07, "percent_on_the_guest": 22}}, "-1": {"nearest_atoms_Å": {"Al": [2.42, 2.42, 2.43], "As": [2.59, 2.59, 2.6], "In": [2.91]}, "largest_move_of_a_host_atom_Å": 0.4, "the_cell's_moment_μB": 1, "moment_on_the_guest_μB": 0.14, "highest_filled_orbital": {"eV": 1.43, "percent_on_the_guest": 32}, "lowest_empty_orbital": {"eV": 1.72, "percent_on_the_guest": 30}}}}, "HSE06": {"moments_and_shares": "Hirshfeld's and Voronoi's, in our DFT code", "by_charge": {"+1": {"nearest_atoms_Å": {"As": [2.34, 2.57, 2.58], "Al": [2.43, 2.45, 2.82]}, "largest_move_of_a_host_atom_Å": 0.4, "the_cell's_moment_μB": 1, "moment_on_the_guest_μB": 0.21, "highest_filled_orbital": {"eV": -0.04, "percent_on_the_guest": 14}, "lowest_empty_orbital": {"eV": 1.05, "percent_on_the_guest": 18}}, "0": {"nearest_atoms_Å": {"Al": [2.46, 2.46, 2.49], "As": [2.49, 2.5, 2.5]}, "largest_move_of_a_host_atom_Å": 0.21, "the_cell's_moment_μB": 0, "highest_filled_orbital": {"eV": 0.05, "percent_on_the_guest": 16}, "lowest_empty_orbital": {"eV": 2.39, "percent_on_the_guest": 8}}, "-1": {"nearest_atoms_Å": {"Al": [2.43, 2.43, 2.43], "As": [2.58, 2.58, 2.58], "In": [2.93]}, "largest_move_of_a_host_atom_Å": 0.39, "the_cell's_moment_μB": 1, "moment_on_the_guest_μB": 0.17, "highest_filled_orbital": {"eV": 1.59, "percent_on_the_guest": 16}, "lowest_empty_orbital": {"eV": 2.1, "percent_on_the_guest": 14}}}}, "DD-RSH-CAM": {"moments_and_shares": "Hirshfeld's and Voronoi's, in our DFT code", "by_charge": {"+1": {"nearest_atoms_Å": {"As": [2.34, 2.56, 2.58], "Al": [2.43, 2.45, 2.82]}, "largest_move_of_a_host_atom_Å": 0.4, "the_cell's_moment_μB": 1, "moment_on_the_guest_μB": 0.21, "highest_filled_orbital": {"eV": -0.1, "percent_on_the_guest": 12}, "lowest_empty_orbital": {"eV": 1.15, "percent_on_the_guest": 17}}, "0": {"nearest_atoms_Å": {"Al": [2.46, 2.46, 2.49], "As": [2.49, 2.5, 2.5]}, "largest_move_of_a_host_atom_Å": 0.21, "the_cell's_moment_μB": 0, "highest_filled_orbital": {"eV": 0.0, "percent_on_the_guest": 15}, "lowest_empty_orbital": {"eV": 2.5, "percent_on_the_guest": 7}}, "-1": {"nearest_atoms_Å": {"Al": [2.43, 2.43, 2.43], "As": [2.58, 2.58, 2.58], "In": [2.94]}, "largest_move_of_a_host_atom_Å": 0.38, "the_cell's_moment_μB": 1, "moment_on_the_guest_μB": 0.15, "highest_filled_orbital": {"eV": 1.62, "percent_on_the_guest": 15}, "lowest_empty_orbital": {"eV": 2.25, "percent_on_the_guest": 13}}}}}, "structure": {"host": {"relaxed_in": "r²SCAN", "relaxed_by": "our DFT code", "cell": {"a": 5.781}, "sites": [["In", "1a", 0, 0, 0], ["Al", "3c", 0, 0.5, 0.5], ["As", "4e", 0.2605, 0.2605, 0.2605]], "starting_structure": "an ordered model of a disordered alloy, made by putting other elements into a structure from the Materials Project or the Crystallography Open Database and relaxing it with the learned potential PET-OMat"}, "defect_in_r²SCAN": {"supercell_vectors_Å": [[-5.781, -5.781, 5.781], [-5.781, 5.781, 5.781], [-5.781, 0.0, -11.561]], "the_16_nearest_atoms_from_the_guest_by_charge_Å": {"+2": [["As", -2.07, -0.65, -0.69], ["Al", 0.09, -2.31, 0.81], ["Al", 0.05, 0.82, -2.32], ["As", 1.35, -0.53, 2.15], ["As", 1.34, 2.16, -0.54], ["Al", 2.95, 0.78, 0.77], ["As", -1.52, 2.13, 2.14], ["Al", -3.21, 0.87, 0.86], ["Al", -0.13, 3.66, 0.79], ["Al", -0.14, 0.78, 3.67], ["As", 1.33, -0.66, -3.73], ["As", 1.35, -3.73, -0.68], ["In", 2.78, -2.12, -2.13], ["As", 4.32, -0.64, -0.65], ["As", -1.45, -3.69, 2.1], ["As", -1.49, 2.12, -3.68]], "+1": [["As", -2.1, -0.71, -0.76], ["Al", -0.18, -2.31, 0.74], ["Al", -0.22, 0.76, -2.32], ["As", 1.16, -0.64, 2.21], ["As", 1.14, 2.22, -0.66], ["Al", 2.63, 0.72, 0.7], ["As", -1.71, 2.08, 2.07], ["Al", -3.34, 0.77, 0.74], ["Al", -0.33, 0.74, 3.63], ["Al", -0.33, 3.63, 0.72], ["As", 1.1, -0.7, -3.75], ["As", 1.11, -3.75, -0.72], ["In", 2.57, -2.17, -2.19], ["As", 4.08, -0.68, -0.69], ["As", -1.68, -3.73, 2.05], ["As", -1.71, 2.09, -3.72]], "0": [["Al", 0.68, 2.26, 0.69], ["Al", 0.65, -0.68, -2.28], ["Al", -2.3, -0.67, 0.68], ["As", 2.25, 0.77, -0.78], ["As", -0.8, -2.25, -0.76], ["As", -0.82, 0.75, 2.25], ["As", 2.01, -2.03, 2.03], ["Al", 3.59, -0.67, 0.69], ["Al", 0.66, -0.67, 3.6], ["Al", 0.66, -3.61, 0.68], ["In", -2.19, 2.18, -2.19], ["As", -0.72, 3.74, -0.71], ["As", -0.74, 0.71, -3.77], ["As", -3.77, 0.71, -0.73], ["As", 2.06, 3.73, 2.07], ["As", 2.01, -2.04, -3.79]], "-1": [["Al", 0.98, -0.96, -2.0], ["Al", -2.01, -0.95, 0.97], ["Al", 0.98, 2.0, 0.97], ["As", -0.41, -2.52, -0.41], ["As", -0.43, 0.42, 2.52], ["As", 2.53, 0.42, -0.41], ["In", -1.67, 1.69, -1.68], ["As", -0.39, 0.4, -3.55], ["As", -3.55, 0.41, -0.41], ["As", -0.38, 3.57, -0.39], ["As", 2.36, -2.36, 2.37], ["Al", 0.99, -0.99, 3.91], ["Al", 1.0, -3.92, 1.0], ["Al", 3.93, -0.99, 1.02], ["In", -1.95, -3.9, -1.95], ["In", 3.91, 1.97, -1.94]]}}}, "notes": {"on all the methods": ["Charges from +4 to −2 were calculated, in a supercell of 48 atoms whose images lie 10.0 Å apart. There, at one mean-value k-point, away from Γ, VASP relaxed 175 defect structures with PBEsol, and then, with r²SCAN, the best at each charge that the defect held. A relaxation stops, often at its first step in the second functional, once it is predicted to gain under 4 meV more in the first or 8 meV in the second (16 after its first step), and that gain is counted. One that runs out of steps may have up to 50 meV left. The size correction (after Kumagai and Oba) uses a static permittivity of 11.2. Of the structures in PBEsol, 120 began from random places, at charges of +2, +1, 0, −1 and −2. An earlier best structure at each such charge was also relaxed further in PBEsol, towards a tolerance of 0.2 meV. Where PBEsol left other forms near the best there, the lowest few were relaxed in r²SCAN too. Last, ten in PBEsol began from the best structure of a nearby charge. That stage, with its finds carried to nearby charges, lowered the first supercell's own state by 0.07 eV at 0, 0.10 eV at −1 and 0.13 eV at −2. Since the first supercell's size can decide between close structures, one more of them, at a charge of 0, was relaxed in r²SCAN in a larger one too. No clearly lower state came of that.", "Only its likeliest places and some random ones were calculated, so a lower one may have been missed.", "A guest that takes a host atom's site, and leaves that atom between the others, can count as this defect too, but the search often misses such forms. The values aren't compared with those of the two as separate defects, which may cost less.", "Only the nearest neighbours are listed, so longer bonds may be left out.", "Every value leaves out spin–orbit coupling, which in r²SCAN narrows the host's gap by 0.10 eV (5%). It is strong in the 5d shell of Pt, so any level or spin that involves that shell is less sure.", "The host was relaxed with its symmetry kept. On a coarser k-mesh that both codes took, VASP's gap with the supercell's PAW files differs from our DFT code's in HSE06 by +0.001 eV (+0.0%), and in DD-RSH-CAM by +0.015 eV (+0.7%).", "DD-RSH-CAM's share of exact exchange comes from the electronic permittivity in r²SCAN, and wasn't made self-consistent. Fitted to the screening in the random-phase approximation on r²SCAN's bands, its inverse range is 1.19 Å⁻¹.", "The search can still miss a lower structure. In 91 settled defects of a random sample, twelve further random starting structures at each charge that they held lowered the least energy at some Fermi level by over 0.1 eV in 11, in r²SCAN's first supercell. The median of those falls was 0.4 eV (17% of the gap), and the largest 1.9 eV. Counting unstable charges too, 27 of 424 states fell by over 0.1 eV. This record's search had one more round than was tested there, and how often that still misses a structure wasn't measured.", "At a charge of 0, −1 and −2, the search's last stage replaced its earlier state, for a gain of under 0.5 eV. That earlier state could still be the lower in a larger supercell or a hybrid.", "To scale any error here, 0.1 eV is 4.6% of this crystal's gap in HSE06. The tests and other runs of ours that the methods' notes cite mostly used earlier builds of the programs."], "on r²SCAN": ["Aligned by the mean electrostatic potential, HSE06's valence-band top lies 0.21 eV below r²SCAN's, and its conduction-band bottom 0.07 eV above r²SCAN's, whose gap is 1.87 eV with the supercell's settings. Unless it is said below, a deep level stays put while those edges move, so its depth changes by that edge's shift.", "With r²SCAN, VASP also relaxed the states that are stable or nearly so in a larger supercell, of 96 atoms whose images lie 14.2 Å apart, and corrected them likewise. That changed their energies by −0.03 eV at +2, 0.00 eV at +1, +0.08 eV at 0, +0.07 eV at −1 and +0.12 eV at −2. The results include those changes, while the structures and the relaxation that follows a capture are the first cell's. Any other charge takes the change of the nearest one that was repeated. Counting from the valence-band top, the first cell alone gave (+1/0) at 0.38 eV; (0/−1) at 2.05 eV; (−1/−2) at 2.13 eV.", "At a charge of +2, it has 3 As at 2.27 to 2.60 Å and 2 Al at 2.45 Å. At a charge of +1, with one unpaired electron and 70% of the atoms' spin on one As and one Pt, it has 3 As at 2.35 to 2.58 Å and 3 Al at 2.43 to 2.81 Å. At a charge of 0, it has 3 Al at 2.46 to 2.49 Å and 3 As at 2.51 Å. At a charge of −1, with one unpaired electron and 32% of the atoms' spin on one Pt, it has 3 Al at 2.42 Å, 3 As at 2.59 Å and 1 In at 2.91 Å.", "These energies put the crystal 11 meV per atom above its competing phases of other formulas, which is within the functional's error, so it is taken as level with them, which narrows the chemical potentials' range or fixes them. From its element at 0 K, whatever else that would form, it costs 1.24 eV less.", "Of that relaxation, 0.04 eV is the correction for the cell's size, mostly for the ions' polarisation beyond it. The motion and its forces are only those within the cell. By the forces that set off that motion, the phonons' mean energy is 22 meV, and so the Huang–Rhys factor is 17. That makes the band 0.22 eV wide at half its height in the cold, and 0.34 eV at 300 K. The two states' parabolas cross 1.2 eV up, which is the classical barrier to capture without light. Any error in HSE06's gap passes into these energies. The two charges' structures weren't found in matching places and orientations, and copies that are alike in the crystal can differ in energy in this supercell at its one k-point. So the final state was relaxed again from its copy nearest the initial structure, and ended 0.06 eV higher. The forces lead towards that copy, so the relaxation and distance above are to it. Stiff modes rule the phonons' mean energy, so the Huang–Rhys factor is a lower bound. This isn't the light of a transition within Pt's own d or f shells, which wasn't calculated. In our tests of an earlier version of this method in GaN, emission peaks were 0.15 to 0.9 eV too low, or 4 to 26% of its gap.", "Where Pt has a partly filled d or f shell, its levels are less sure, since r²SCAN misplaces such a shell. That near the valence-band top, and at so high a charge, (+2/+1) may not lie in the gap at all, given the error of the correction for the cell's size.", "These numbers aren't settled, and are only for information. With the Fermi level at the valence-band top, the formation energy came out at 3.62 eV at a charge of +4.", "At a charge of +3, where it isn't stable, the last carriers may be the band's own, which only so small a cell holds near the defect. The size correction reaches 1.8 eV in the first supercell, so the energy at a charge of +3 is less sure. The level (+2/+1) lies inside r²SCAN's own valence band, and would leave the gap if it moved with that edge to HSE06's. The level (0/−1) lies so near the conduction-band bottom that the charge −1 may not be stable.", "The chemical potentials rest on energies at 0 K in r²SCAN, by our DFT code, of the elements, the host and any competing phases, each relaxed within its symmetry and searched for lower magnetic states in small cells. Those phases were picked from lists of known and predicted crystals by earlier calculations and learned potentials' estimates, so one may have been missed. Unmeasured cells that seem to be only the host with a little of the guest weren't counted."], "on HSE06": ["Our DFT code then relaxed the perfect cell and seven of the defect's structures in HSE06, on the same lattice. The perfect cell's atoms moved by up to 0.01 Å, which gained 0.00 eV, and the defect's structures were given the same moves beforehand. The valence-band top and the gap of 2.15 eV are HSE06's by our DFT code for the crystal's own cell, whose atoms were relaxed likewise, but on a k-mesh and with its symmetry kept. That hardly changed the gap.", "At each structure's end our DFT code searched for a lower electronic state, with the net spin free. The atoms were held in that search, so it can miss a state that is lower only once they have moved. For the states that count it found none more than 0.03 eV lower.", "With r²SCAN, VASP also relaxed the states that are stable or nearly so in a larger supercell, of 96 atoms whose images lie 14.2 Å apart, and corrected them likewise. That changed their energies by −0.03 eV at +2, 0.00 eV at +1, +0.08 eV at 0, +0.07 eV at −1 and +0.12 eV at −2. HSE06 wasn't run in that cell, and its energies at those charges are given the same changes. Any other charge takes the change of the nearest one that was repeated.", "As the Fermi level rises through the gap, the defect's charge goes from +1 to 0, then −1. (+1/0) lies 0.41 eV above the valence-band top and 1.74 eV below the conduction-band bottom. (0/−1) lies 2.11 eV above the valence-band top and 0.04 eV below the conduction-band bottom.", "Counting from the valence-band top, the study from r²SCAN's energies, in the same gap, has (+2/+1) at 0.02 eV; (+1/0) at 0.46 eV; (0/−1) at 2.04 eV.", "At a charge of +1, with one unpaired electron and 61% of the atoms' spin on one As and one Pt, it has 3 As at 2.34 to 2.58 Å and 3 Al at 2.43 to 2.82 Å. At a charge of 0, it has 3 Al at 2.46 to 2.49 Å and 3 As at 2.50 Å. At a charge of −1, with one unpaired electron, it has 3 Al at 2.43 Å, 3 As at 2.58 Å and 1 In at 2.93 Å.", "The defect's own relaxation in HSE06 gained 0.02 eV at +4, 0.02 eV at +3, 0.01 eV at +2, 0.01 eV at +1, 0.01 eV at 0, 0.01 eV at −1 and 0.02 eV at −2.", "At a charge of +1 the defect can capture an electron from the conduction-band bottom, which frees 1.74 eV. Of that relaxation, 0.04 eV is the correction for the cell's size, mostly for the ions' polarisation beyond it. The motion and its forces are only those within the cell. By the forces that set off that motion, the phonons' mean energy is 23 meV, and so the Huang–Rhys factor is 18. That makes the band 0.23 eV wide at half its height in the cold, and 0.36 eV at 300 K. The two states' parabolas cross 1.0 eV up, which is the classical barrier to capture without light. Any error in HSE06's gap passes into these energies. The two charges' structures weren't found in matching places and orientations, and copies that are alike in the crystal can differ in energy in this supercell at its one k-point. So the final state was relaxed again from its copy nearest the initial structure, and ended 0.06 eV higher. The forces lead towards that copy, so the relaxation and distance above are to it. Stiff modes rule the phonons' mean energy, so the Huang–Rhys factor is a lower bound. This isn't the light of a transition within Pt's own d or f shells, which wasn't calculated. This hybrid's light, as it's calculated here, wasn't checked against measurement.", "Where Pt has a partly filled d or f shell, its levels are less sure, since its starting structures and spins come from semilocal functionals, and a hybrid too can misplace such a shell.", "The level (0/−1) lies so near the conduction-band bottom that the charge −1 may not be stable.", "The search can miss holes that are trapped on separate anions, and the hybrid was given a further start for them only where its notes say so, on one choice of atoms. So a state with several holes may lie lower than any here, by some tenths of an eV or more, which would move or add levels on the valence band's side."], "on DD-RSH-CAM": ["Our DFT code then relaxed the perfect cell and seven of the defect's structures in DD-RSH-CAM, on the same lattice. The perfect cell's atoms hardly moved. The valence-band top and the gap of 2.26 eV are DD-RSH-CAM's by our DFT code for the crystal's own cell, whose atoms were relaxed likewise, but on a k-mesh and with its symmetry kept. That hardly changed the gap. DD-RSH-CAM's share of exact exchange falls from 100% at short range to 11% at long range, which is the inverse of the crystal's electronic permittivity, and is half way between at 0.4 Å.", "At each structure's end our DFT code searched for a lower electronic state, with the net spin free. The atoms were held in that search, so it can miss a state that is lower only once they have moved. For the states that count it found none more than 0.03 eV lower.", "With r²SCAN, VASP also relaxed the states that are stable or nearly so in a larger supercell, of 96 atoms whose images lie 14.2 Å apart, and corrected them likewise. That changed their energies by −0.03 eV at +2, 0.00 eV at +1, +0.08 eV at 0, +0.07 eV at −1 and +0.12 eV at −2. DD-RSH-CAM wasn't run in that cell, and its energies at those charges are given the same changes. Any other charge takes the change of the nearest one that was repeated.", "As the Fermi level rises through the gap, the defect's charge goes from +1 to 0, then −1. (+1/0) lies 0.42 eV above the valence-band top and 1.84 eV below the conduction-band bottom. (0/−1) lies 2.18 eV above the valence-band top and 0.07 eV below the conduction-band bottom.", "Counting from the valence-band top, the study from r²SCAN's energies, in HSE06's gap of 2.2 eV, has (+2/+1) at 0.02 eV; (+1/0) at 0.46 eV; (0/−1) at 2.04 eV.", "At a charge of +1, with one unpaired electron and 61% of the atoms' spin on one As and one Pt, it has 3 As at 2.34 to 2.58 Å and 3 Al at 2.43 to 2.82 Å. At a charge of 0, it has 3 Al at 2.46 to 2.49 Å and 3 As at 2.50 Å. At a charge of −1, with one unpaired electron, it has 3 Al at 2.43 Å, 3 As at 2.58 Å and 1 In at 2.94 Å.", "The defect's own relaxation in DD-RSH-CAM gained 0.02 eV at +4, 0.01 eV at +3, 0.01 eV at +2, 0.01 eV at +1, 0.01 eV at 0, 0.01 eV at −1 and 0.01 eV at −2.", "At a charge of +1 the defect can capture an electron from the conduction-band bottom, which frees 1.84 eV. The atoms then move, by 5.5 amu^½ Å in mass-weighted distance, and give 0.42 eV to phonons, so the emission peaks at 1.42 eV. Of that relaxation, 0.04 eV is the correction for the cell's size, mostly for the ions' polarisation beyond it. The motion and its forces are only those within the cell. By the forces that set off that motion, the phonons' mean energy is 23 meV, and so the Huang–Rhys factor is 19. That makes the band 0.23 eV wide at half its height in the cold, and 0.36 eV at 300 K. The two states' parabolas cross 1.2 eV up, which is the classical barrier to capture without light. Any error in DD-RSH-CAM's gap passes into these energies. The two charges' structures weren't found in matching places and orientations, and copies that are alike in the crystal can differ in energy in this supercell at its one k-point. So the final state was relaxed again from its copy nearest the initial structure, and ended 0.06 eV higher. The forces lead towards that copy, so the relaxation and distance above are to it. Stiff modes rule the phonons' mean energy, so the Huang–Rhys factor is a lower bound. This isn't the light of a transition within Pt's own d or f shells, which wasn't calculated. This hybrid's light, as it's calculated here, wasn't checked against measurement.", "Where Pt has a partly filled d or f shell, its levels are less sure, since its starting structures and spins come from semilocal functionals, and a hybrid too can misplace such a shell.", "The level (0/−1) lies so near the conduction-band bottom that the charge −1 may not be stable.", "The search can miss holes that are trapped on separate anions, and the hybrid was given a further start for them only where its notes say so, on one choice of atoms. So a state with several holes may lie lower than any here, by some tenths of an eV or more, which would move or add levels on the valence band's side."]}, "run_times": ["HSE06 single point, with a search for lower states, in our DFT code, 2 runs (48 to 49 atoms): 122 to 151 s each on 8 vCPUs (AMD EPYC, Intel Xeon).", "HSE06 relaxation, with a search for lower states, in our DFT code, 9 runs (48 to 49 atoms): 112 to 1,057 s each on 8 vCPUs (AMD EPYC, Intel Xeon).", "HSE06 band edges of the host in our DFT code (8 atoms): 9 s on 16 vCPUs (AMD EPYC).", "HSE06 relaxation of the host's own cell in our DFT code (8 atoms): 13 s on 8 vCPUs (AMD EPYC).", "HSE06 band edges of the host in our DFT code (8 atoms): 14 s on 8 vCPUs (AMD EPYC).", "DD-RSH-CAM single point, with a search for lower states, in our DFT code, 2 runs (48 to 49 atoms): 136 to 269 s each on 8 vCPUs (AMD EPYC, Intel Xeon).", "DD-RSH-CAM relaxation, with a search for lower states, in our DFT code, 9 runs (48 to 49 atoms): 70 to 856 s each on 8 vCPUs (AMD EPYC, Intel Xeon).", "DD-RSH-CAM band edges of the host in our DFT code (8 atoms): 12 s on 16 vCPUs (AMD EPYC).", "DD-RSH-CAM relaxation of the host's own cell in our DFT code (8 atoms): 19 s on 8 vCPUs (AMD EPYC).", "DD-RSH-CAM band edges of the host in our DFT code (8 atoms): 50 s on 8 vCPUs (Intel Xeon).", "HSE06 single point of a reference in our DFT code (1 atoms): 9 s on 8 vCPUs (AMD EPYC).", "r²SCAN single point, with a search for lower states, in our DFT code, 5 runs (48 to 49 atoms): 71 to 227 s each on 8 vCPUs (Intel Xeon).", "r²SCAN single point of a reference in our DFT code (1 atoms): 3 s on 8 vCPUs (AMD EPYC).", "G₀W₀ of the host in our DFT code (8 atoms): 19 s on 16 vCPUs (Intel Xeon).", "G₀W₀ of a doped supercell in our DFT code, 2 runs (49 atoms): 75 to 102 s each on 16 vCPUs (Intel Xeon)."]}